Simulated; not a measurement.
{"formula": "Nd4GaSbS9", "space_group": "Aea2", "property": "effective masses", "method": {"name": "r²SCAN without spin–orbit coupling or phonons, as the bare bands' conductivity masses, averaged over each edge's carriers at 300 K", "program": "Our DFT code and BoltzTraP2 26.3.1"}, "notes": ["A carrier's mass is the harmonic mean over directions.", "The distance to the next band is the least at one k-point, among the states within 0.1 eV of the edge.", "Spin–orbit coupling on its heavy atoms can change the masses markedly.", "Real 4f levels, which are left out, can lie within the gap, and then take the place of a band edge.", "Coordinates of k are in the reciprocal axes of the conventional cell.", "The remaining notes are on the crystal's structure and ground state.", "Nd is calculated as trivalent, with its 4f electrons held in the core, so their moment and levels are left out. Its PAW file is pslibrary's, regenerated with an added f projector that was set by agreement with VASP.", "The gap in r²SCAN is usually too narrow, but the 4f levels that are left out, above all Pr's and Tb's, can really lie inside a wide gap, and make the real one narrower still.", "The ground state's values with spin–orbit coupling are our DFT code's without it, plus the changes that VASP finds in r²SCAN, since our DFT code can't add it with our PAW files that hold 4f electrons in the core."], "caution": "Some of these results are doubtful; see the notes after them.", "values": {"electron_mass_mₑ": 1.9, "electron_masses_by_direction_mₑ": {"along b": 1.2, "along c": 2.5, "along a": 2.9}, "electron_density_of_states_mass_mₑ": 2.2, "effective_density_of_conduction_states_at_300_K_per_cm3": 8.4e+19, "conduction_bottom_at": "Γ", "distance_to_the_next_conduction_band_eV": 0.0, "hole_mass_mₑ": 5.7, "hole_masses_by_direction_mₑ": {"along b": 4.1, "along a": 4.6, "along c": 15}, "hole_density_of_states_mass_mₑ": 6.9, "effective_density_of_valence_states_at_300_K_per_cm3": 4.5e+20, "valence_top_at": "near k = (0.33, 0, 0)", "distance_to_the_next_valence_band_eV": 0.0}, "structure": {"cell": {"a": 13.83, "b": 14.256, "c": 14.488}, "sites": [["Nd", "8b", 0.1001, 0.173, 0], ["Nd", "8b", 0.1043, 0.1111, 0.4479], ["Nd", "8b", 0.1822, 0.1663, 0.7171], ["Nd", "8b", 0.1857, 0.3914, 0.4892], ["Ga", "8b", 0.0924, 0.3961, 0.2268], ["Sb", "8b", 0.1138, 0.4232, 0.763], ["S", "4a", 0, 0, 0.0058], ["S", "4a", 0, 0, 0.6395], ["S", "8b", 0.0049, 0.1914, 0.8204], ["S", "8b", 0.0693, 0.2529, 0.5749], ["S", "8b", 0.0798, 0.0917, 0.251], ["S", "8b", 0.1004, 0.4097, 0.932], ["S", "8b", 0.1878, 0.3045, 0.1329], ["S", "8b", 0.1998, 0.4857, 0.3113], ["S", "8b", 0.2463, 0.2336, 0.3842], ["S", "8b", 0.2521, 0.0582, 0.5693]], "relaxed_in": "r²SCAN", "starting_structure": "a measured one from the Crystallography Open Database"}, "ground_state": {"method": "r²SCAN", "program": "our DFT code", "energy_above_hull_meV_per_atom": 0, "magnetic_order_without_4f_moments": "none"}, "notes_on_the_results": {"on_the_method": {"known_error": "We have no test on bands as narrow as its holes', whose masses depend strongly on the functional, and whose real carriers often hop as small polarons."}}, "run_times": {"this_property": ["Our DFT code, r²SCAN single point with band energies, 7 runs (60 atoms, 8 k-points): from 27 s (bands at 1 k-point) to 23 min (bands at 320 k-points) on 16 vCPUs, summing to 67 min.", "BoltzTraP2, band interpolation and Boltzmann transport (60 atoms, 20 bands, 344 irreducible k-points): 8 s on 4 vCPUs (AMD EPYC).", "Together these used 18 vCPU-hours."]}}